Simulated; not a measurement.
{"formula": "MnFe3Sn2(PO4)6", "space_group": "R3", "property": "effective masses", "method": {"name": "r²SCAN+U without spin–orbit coupling or phonons, as the bare bands' conductivity masses, averaged over each edge's carriers at 300 K", "program": "The DFT code and BoltzTraP2 26.3.1"}, "notes": ["A carrier's mass is the harmonic mean over directions.", "The distance to the next band is the least at one k-point, among the states within 0.1 eV of the edge.", "A density-of-states mass is that of one band with both spins which would hold as many carriers.", "The moments are held in their order, which a real crystal may have lost at 300 K. Another order, even of nearly the same energy, can halve or double a heavy mass.", "Values are capped at 50 mₑ. A heavier mass is only rough, and the interpolation's noise can make it far too light.", "These masses can depend strongly on the U, and with the same U two codes differed by a quarter in one of our tests. Real carriers in such a crystal may hop as small polarons, which are left out.", "Coordinates of k are in the reciprocal axes of the conventional cell.", "The remaining notes are on the crystal's structure and ground state.", "In our tests on oxides, the gap in r²SCAN with a U missed measured ones by 0.5 eV on average, and was about as often too wide as too narrow.", "r²SCAN+U can choose the wrong magnetic order, or give one to a crystal that really has none."], "caution": "Some of these results are doubtful; see the notes after them.", "structure": {"cell": {"a": 8.715, "c": 20.183}, "sites": [["Mn", "3a", 0, 0, 0.0032], ["Fe", "3a", 0, 0, 0.1959], ["Fe", "3a", 0, 0, 0.5026], ["Fe", "3a", 0, 0, 0.6955], ["Sn", "3a", 0, 0, 0.3492], ["Sn", "3a", 0, 0, 0.8482], ["P", "9b", 0.0278, 0.3633, 0.7636], ["P", "9b", 0.0317, 0.6689, 0.2665], ["O", "9b", 0.0179, 0.2049, 0.1555], ["O", "9b", 0.0045, 0.7841, 0.6641], ["O", "9b", 0.0036, 0.1768, 0.7788], ["O", "9b", 0.0001, 0.8325, 0.2738], ["O", "9b", 0.1108, 0.4413, 0.6985], ["O", "9b", 0.147, 0.6897, 0.2071], ["O", "9b", 0.1659, 0.5005, 0.0912], ["O", "9b", 0.16, 0.6721, 0.5841]], "relaxed_in": "r²SCAN+U (U = 1.7 eV on Mn and 2.5 eV on Fe)", "starting_structure": "a calculated one from the Materials Project"}, "values": {"electron_mass_mₑ": "over 50", "electron_masses_by_direction_mₑ": {"in the ab plane": "over 50", "along c": "over 50"}, "electron_density_of_states_mass_mₑ": 18, "effective_density_of_conduction_states_at_300_K_per_cm3": 1.9e+21, "conduction_bottom_at": "Γ", "distance_to_the_next_conduction_band_of_its_spin_eV": 0.07, "distance_to_the_conduction_bottom_of_the_other_spin_eV": 0.06, "hole_mass_mₑ": "over 50", "hole_masses_by_direction_mₑ": {"in the ab plane": "over 50", "along c": "over 50"}, "hole_density_of_states_mass_mₑ": 17, "effective_density_of_valence_states_at_300_K_per_cm3": 1.7e+21, "valence_top_at": "zone-boundary point k = (0, 0.5, 1)", "distance_to_the_next_valence_band_of_its_spin_eV": 0.77, "distance_to_the_valence_top_of_the_other_spin_eV": 1.65}, "ground_state": {"method": "r²SCAN+U", "program": "dft", "energy_above_hull_meV_per_atom": 88, "magnetic_order": "ferrimagnetic"}, "notes_on_the_results": {"notes": ["Electrons, whose edge lies at Γ: 650 mₑ in the ab plane and 280 along c, with a harmonic mean of 460. Their density-of-states mass, that of one band with both spins which would hold as many carriers as all their valleys do, is 17.8 mₑ. At the edge's own wavevector, the next band of its spin lies 0.09 eV higher. Among the states within 0.1 eV of the edge, that vertical distance falls to about 0.07 eV. The other spin's edge lies about 0.06 eV higher.", "Holes, whose edge lies at the zone-boundary point k = (0, 0.5, 1): 130 mₑ in the ab plane and 480 along c, with a harmonic mean of 180. Their density-of-states mass, that of one band with both spins which would hold as many carriers as all their valleys do, is 16.8 mₑ. At the edge's own wavevector, the next band of its spin lies 0.83 eV lower. Among the states within 0.1 eV of the edge, that vertical distance falls to about 0.77 eV. The other spin's edge lies about 1.65 eV lower.", "The gap of these bands, 0.72 eV, is well under HSE06's, 1.24, but HSE06 can overstate the gaps of such compounds, so either may be the nearer."], "on_the_method": {"known_error": "We have no test on magnets or on bands as narrow as its electrons' and holes', whose masses depend strongly on the functional and the U, and whose real carriers often hop as small polarons."}}, "run_times": {"this_property": ["r²SCAN+U single point with band energies, 5 runs (36 atoms, 108 k-points, spin-polarised): from 35 s (bands at 1 k-point) to 6.1 min (bands at 320 k-points) on 16 vCPUs (AMD EPYC), summing to 14 min.", "BoltzTraP2, band interpolation and Boltzmann transport (36 atoms, 9 bands, 26 irreducible k-points): 3 s on 4 vCPUs (Intel Xeon).", "Together these used 3.8 vCPU-hours."]}}